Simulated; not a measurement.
{"formula": "Ce2InGe2", "space_group": "P4/mbm", "property": "orbital make-up of the electronic states", "method": {"name": "r²SCAN, with Löwdin's projections of the states", "program": "our DFT code", "known_error": "In our tests on 61 crystals, our DFT code and VASP agreed within 0.05 eV on a centre and 1 point on a share nine times in ten, but another choice of orbitals often changes a share by 10 to 60% of itself, and typically moves a centre by 0.1 eV, or by 0.3 for an early metal's d and 0.7 for a metal's p."}, "notes": ["Our DFT code projects the states on free atoms' orbitals, made orthogonal by Löwdin's method, and our own script averages over energy, so counts and shares are approximate.", "A shell's centre is the mean energy of the middle 80% of its filled states, over all its element's atoms, and its marks are the means around their 10% and 90% points. Its count includes its share of the bonds, so a formally empty shell has one too.", "Energies are from the Fermi level, and states are counted down to −12 eV, or −17 for Ce 5d, In 5s, In 5p, Ge 4s and Ge 4p. A shell may have gaps between its marks, so its centre is a mean and needn't be a level. Weight in a distant band can pull a mark far out, and the centre too.", "Densities of states are of both spins, and are converged to about 5%, except beside narrow peaks and in dips. Those at the Fermi level are averaged over about 0.1 eV, so beside a steep edge they take in its tail.", "The rest of the states lies in shells that aren't named, such as most elements' outer s, or in no orbital, as between the atoms. Most metals' empty p shells aren't projected on, so their neighbours' counts and shares take in part of that weight.", "The d shell of Ce is wide enough to take in part of the neighbours' states, so its weight in the filled states and at the Fermi level can be too high.", "These states are calculated without spin–orbit coupling, which would split Ce 4f and In 5p.", "The remaining notes are on the crystal's structure and ground state.", "r²SCAN leaves the 4f electron of trivalent Ce at the Fermi level, which can make an insulator a metal. A partly filled 4f shell has several states in r²SCAN, and a calculation can end in one that is up to 0.1 eV per atom above the lowest.", "r²SCAN can give a metal moments that are too large, or that the real one lacks, and can choose the wrong order."], "caution": "The crystal's structure or ground state is in some doubt; see the notes after the results.", "structure": {"cell": {"a": 7.578, "c": 4.37}, "sites": [["Ce", "4g", 0.1814, 0.6814, 0], ["In", "2b", 0, 0, 0.5], ["Ge", "4h", 0.3832, 0.8832, 0.5]], "relaxed_in": "r²SCAN", "starting_structure": "a measured one from the Crystallography Open Database"}, "values": {"filled_shells": {"Ce 5d": {"electrons_per_atom": 2.2, "centre_eV": -2.31, "lower_mark_eV": -7.3, "upper_mark_eV": -0.4}, "Ce 4f": {"electrons_per_atom": 1.1, "centre_eV": -0.51, "lower_mark_eV": -1.6, "upper_mark_eV": -0.2}, "In 5s": {"electrons_per_atom": 1.2, "centre_eV": -5.49, "lower_mark_eV": -8.1, "upper_mark_eV": -1.5}, "In 5p": {"electrons_per_atom": 1.8, "centre_eV": -2.56, "lower_mark_eV": -7.4, "upper_mark_eV": -0.8}, "Ge 4s": {"electrons_per_atom": 1.3, "centre_eV": -8.51, "lower_mark_eV": -10.0, "upper_mark_eV": -4.7}, "Ge 4p": {"electrons_per_atom": 2.7, "centre_eV": -2.54, "lower_mark_eV": -5.9, "upper_mark_eV": -1.0}}, "states_at_the_fermi_level_per_eV_per_atom": 0.56, "mean_states_per_eV_per_atom_in_ranges_from_the_fermi_level": {"−1.5 to 0 eV": 0.79, "−0.3 to 0 eV": 0.57, "0 to 0.3 eV": 0.67, "0 to 1.5 eV": 3.05}, "shares_at_the_fermi_level_percent": {"Ce 4f": 39, "Ce 5d": 33, "Ge 4p": 11, "In 5s": 6, "In 5p": 5, "Ge 4s": 3, "the rest": 3}, "states_at_the_fermi_level_per_eV_per_atom_of_its_element": {"Ce 5d": 0.47, "Ce 4f": 0.55, "In 5s": 0.16, "In 5p": 0.15, "Ge 4s": 0.039, "Ge 4p": 0.15}}, "ground_state": {"method": "r²SCAN", "program": "our DFT code", "energy_above_hull_meV_per_atom": 0, "magnetic_order": "antiferromagnetic", "kind_of_order_is_decided_in_this_method": false}, "notes_on_the_results": {"notes": ["Within 1.5 eV of the Fermi level the density of states, per eV and atom and averaged over about 0.1 eV, is highest (7.00) at +1.40 eV. Within 1.5 eV of the Fermi level it is lowest (0.32) at −0.75 eV.", "The remaining notes are on the crystal's structure and ground state.", "The magnetic order is undecided, since the lowest states are too close to rank with confidence."]}, "run_times": {"this_property": ["Our DFT code, r²SCAN single point with density of states (20 atoms, 128 k-points, 540-point k-mesh for the density of states, spin-polarised): 2.0 min on 16 vCPUs (AMD EPYC)."]}}